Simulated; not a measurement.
{"formula": "Mn3Ge", "space_group": "I4/mmm", "property": "relaxed structure and formation energy", "method": {"name": "r²SCAN", "program": "dft", "known_error": "On magnetic metals in our tests, it missed measured formation enthalpies by 0.08 eV per atom and volumes by 2% on average. Its competing phases and elements may have used any of our builds. Put on one zero, their energies agreed within 0.13 meV per atom in nine of ten, but about one magnetic run in fifty ended in another state."}, "notes": ["A learned potential took the relaxation's first steps, and DFT finished it. No distortion of lower symmetry was looked for, except any that an order of spins or orbitals brings, so the crystal may be unstable against one.", "The hull is built from a list of measured and predicted phases of these elements, in the same method. Most of those were relaxed by a learned potential and then loosely by DFT, which in a few left the potential's cell as it was.", "In our tests the cohesive energies of 22 transition metals missed by 0.4 eV per atom on average, and a compound carries its elements' errors in proportion.", "The states at the Fermi level are averaged over about 0.1 eV.", "A label such as Mn1 counts that element's sites, in the structure's order.", "The formation energy is relative to antiferromagnetic δ-Mn (lower in r²SCAN than its usual form) and diamond Ge.", "r²SCAN can give a metal moments that are too large, or that the real one lacks, and can choose the wrong order.", "r²SCAN's large moments on Mn made several metals' volumes over 5% too large in our tests."], "structure": {"cell": {"a": 3.754, "c": 7.288}, "sites": [["Mn", "2a", 0, 0, 0], ["Mn", "4d", 0, 0.5, 0.25], ["Ge", "2b", 0, 0, 0.5]], "relaxed_in": "r²SCAN", "before_relaxation": {"source": "a calculated one from the Alexandria database", "space_group": "Fm-3m", "cell": {"a": 5.735}, "sites": [["Mn", "4a", 0, 0, 0], ["Mn", "8c", 0.25, 0.25, 0.25], ["Ge", "4b", 0.5, 0.5, 0.5]]}}, "values": {"formation_energy_eV_per_atom": -0.156, "energy_above_hull_meV_per_atom": 0, "cohesive_energy_eV_per_atom": 3.55, "band_gap_eV": 0.0, "states_at_fermi_level_per_eV_per_atom": 0.48, "unenhanced_sommerfeld_coefficient_mJ_per_K2_per_mol_of_atoms": 1.13, "density_g_per_cm3": 7.68, "volume_Å3_per_atom": 12.84, "magnetic_order": "ferrimagnetic", "kind_of_order_is_decided_in_this_method": true, "net_moment_μB_per_formula_unit": 1.17, "dimensions_of_bonding": 3, "is_polar": false, "nearest_neighbours_Å": {"Mn–Ge": 2.62, "Mn–Mn": 2.62}, "neighbours": {"Mn1": "8 Mn at 2.62 Å and 4 Ge at 2.65 Å [cuboctahedron]", "Mn2": "8 Mn (4 at 2.62 and 4 at 2.65 Å) and 4 Ge at 2.62 Å [cuboctahedron]", "Ge": "12 Mn (8 at 2.62 and 4 at 2.65 Å) [cuboctahedron]"}, "shortest_distances_of_other_pairs_Å": {"Ge–Ge": 3.75}, "lowest_mixture_of_other_formulas": [{"formula": "Mn5Ge2", "space_group": "Ibam", "share_of_atoms": 0.583, "formation_energy_eV_per_atom": -0.169, "structure_is_from": "the Materials Project"}, {"formula": "Mn4Ge", "space_group": "I4/m", "share_of_atoms": 0.417, "formation_energy_eV_per_atom": -0.132, "structure_is_from": "our own calculations"}], "energy_above_that_mixture_meV_per_atom": -3}, "measured": ["Measured on Mn3Ge (phase not stated): Sommerfeld coefficient 5.62 mJ/(K²·mol of atoms) (single crystal, fit over 2-15 K, low-temperature specific heat).", "Measured on Mn3Ge (phase not stated): band gap 0 eV (a metal, no gap).", "Measured: saturation moment per atom 0.23 μB (D0_22, 298 K, composition Mn3.4Ge)."], "notes_on_the_results": {"notes": ["The crystal's relaxation began in space group Fm-3m with 4 atoms in the primitive cell, and didn't keep that symmetry.", "The relaxed crystal is itself among the listed phases, one from our own calculations."]}, "run_times": {"relaxation_and_ground_state": ["The learned potential PET-OMat, first guess at the structure, which DFT may not use (4 atoms): 6 s on 4 vCPUs (AMD EPYC).", "r²SCAN single point, 54 runs (spin-polarised): from 4 s (4 atoms, 6×6×6 k-mesh) to 43 s (8 atoms, 300 k-points, light settings) on 4 vCPUs, summing to 10 min.", "r²SCAN relaxation, 24 runs (4 atoms, spin-polarised): from 7 s (9×9×9 k-mesh, 8 steps) to 59 s (800 k-points, 7 steps) on 4 vCPUs, summing to 10 min.", "r²SCAN relaxation, 9 runs (spin-polarised): from 7 s (4 atoms, 16×16×16 k-mesh, 4 steps) to 32 s (8 atoms, 384 k-points, 11 steps) on 16 vCPUs (AMD EPYC), summing to 1.8 min.", "r²SCAN single point (8 atoms, 512 k-points, spin-polarised, light settings): 89 s on 4 vCPUs (AMD EPYC).", "r²SCAN single point with band energies (4 atoms, 1,600 k-points, bands at 336 k-points, spin-polarised): 21 s on 4 vCPUs (Intel Xeon).", "Together these used 2.0 vCPU-hours."]}}